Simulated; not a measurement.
{"formula": "CsLiHgTe2", "space_group": "I-4m2", "property": "point defect", "of": {"defect": "Hg on Cs's site"}, "method": {"name": "DD-RSH-CAM supercell at one k-point, with the atoms held where r²SCAN+rVV10 left them after a search in PBEsol, and corrected for its size", "program": "VASP 6.6.1, with our DFT code for the band gap and the permittivities, and pydefect 0.10.1 for the correction"}, "notes": ["Charges from +1 to −1 were calculated, in a supercell of 50 atoms whose images lie 10.7 Å apart. There, at one mean-value k-point, away from Γ, VASP relaxed 13 defect structures with PBEsol, and then, with r²SCAN+rVV10, the best at each charge that the defect held. A relaxation stops, often at its first step in the second functional, once it is predicted to gain under 4 meV more in the first or 8 meV in the second, and that gain is counted. One that runs out of steps may have up to 50 meV left. The size correction (after Kumagai and Oba) uses a static permittivity of 10.1 to 13.8 by axis.", "VASP then ran DD-RSH-CAM on four of the defect's structures and on the perfect cell, with the atoms held. Those are the states that were stable in r²SCAN or might become so, and the hybrid hasn't tested any other charge. The valence-band top is the perfect cell's highest level, moved by r²SCAN's step from its k-point to the true top, and the gap of 2.0 eV is DD-RSH-CAM's by our DFT code. These values leave out spin–orbit coupling, which narrows the ground state's gap by 0.22 eV. DD-RSH-CAM's share of exact exchange falls from 100% at short range to 15% at long range, which is the inverse of the crystal's electronic permittivity, and is half way between at 0.4 Å.", "Only the nearest neighbours are listed, so longer bonds may be left out.", "The remaining notes are on the crystal's structure and ground state.", "Without spin–orbit coupling, a narrow gap in r²SCAN+rVV10 of a compound of Sb, Te, Hg or Tl can be too wide as well as too narrow.", "With spin–orbit coupling a gap in r²SCAN+rVV10 is usually too narrow, so it needn't be nearer the real one than the gap without."], "caution": "The crystal's structure or ground state is in some doubt; see the notes after the results.", "structure": {"cell": {"a": 4.621, "c": 15.528}, "sites": [["Cs", "2a", 0, 0, 0], ["Li", "2c", 0, 0.5, 0.25], ["Hg", "2d", 0, 0.5, 0.75], ["Te", "4e", 0, 0, 0.3593]], "relaxed_in": "r²SCAN+rVV10", "starting_structure": "a guess, made by putting other elements into another crystal's structure, and relaxing or resizing it with learned potentials"}, "values": {"host_band_gap_eV": 1.95, "stable_charges": [1, -1], "transition_levels": [{"charges": "+1/-1", "above_valence_band_eV": 0.62, "below_conduction_band_eV": 1.33}]}, "ground_state": {"method": "r²SCAN+rVV10", "program": "our DFT code", "energy_above_hull_meV_per_atom": 0, "magnetic_order": "none"}, "notes_on_the_results": {"notes": ["As the Fermi level rises through the gap, the defect's charge goes from +1 to −1. (+1/−1) lies 0.62 eV above the valence-band top and 1.33 eV below the conduction-band bottom. It takes more than one electron at once (negative U), and there the charge 0 lies 0.17 eV higher.", "Counting from the valence-band top, the study from r²SCAN+rVV10's energies, in HSE06's gap of 1.5 eV, has (+1/−1) at 0.34 eV. That puts (+1/−1) 1.16 eV below HSE06's conduction-band bottom.", "At a charge of +1, it has 4 Te at 2.88 to 3.33 Å, 2 Li at 3.36 Å, 2 Hg at 3.50 Å and 3 Cs at 4.80 Å, where Cs had 8 Te at 3.93 Å, 4 Li at 4.52 Å, 4 Hg at 4.52 Å and 4 Cs at 4.62 Å (of which 1 Cs is now 4.87 Å away, 2 Li are now 6.01 to 6.05 Å away, 2 Hg are now 5.74 to 6.03 Å away and 4 Te are now 4.99 to 5.14 Å away), and lies 1.7 Å off the site. At a charge of −1, it has 8 Te at 3.81 to 4.04 Å, 4 Hg at 4.40 to 4.63 Å, 4 Li at 4.41 to 4.63 Å and 4 Cs at 4.42 to 4.51 Å, where Cs had 8 Te at 3.93 Å, 4 Li at 4.52 Å, 4 Hg at 4.52 Å and 4 Cs at 4.62 Å.", "The remaining notes are on the crystal's structure and ground state.", "Learned potentials relaxed some other structures of this formula and put them higher, and DFT didn't calculate them, so one may still be lower."], "on_the_method": {"known_error": "This sort of defect wasn't checked systematically, but donors' levels deeper than 0.1 eV were 0.4 eV from measured ones on average, and anion vacancies' 0.2 eV."}}, "run_times": {"this_property": ["Our DFT code, r²SCAN DFPT permittivity and Born charges with their ground state (5 atoms, 147 k-points, 588-point k-mesh for the density and further k-points of its own for the field's response): 2.2 min on 4 vCPUs (Intel Xeon).", "Our DFT code, RPA@r²SCAN dielectric matrix at one q-point with its ground state (5 atoms, 9 k-points, 692 empty bands, 150 eV screening cutoff): 25 s on 16 vCPUs (Intel Xeon).", "Our DFT code, DD-RSH-CAM single point (5 atoms, 147 k-points): 71 s on 16 vCPUs (Intel Xeon).", "Our DFT code, r²SCAN single point, 2 runs (5 atoms): 5 s (75 k-points) and 7 s (243 k-points) on 4 vCPUs (Intel Xeon).", "Our DFT code, r²SCAN single point with band energies, 3 runs (5 atoms): from 9 s (75 k-points, bands at 3 k-points) to 16 s (75 k-points, bands at 54 k-points) on 4 vCPUs (Intel Xeon), summing to 36 s.", "Our DFT code, HSE06 single point (5 atoms, 147 k-points): 51 s on 16 vCPUs (Intel Xeon).", "Our DFT code, r²SCAN DFPT Γ-point phonons, permittivity and Born charges with their ground state (5 atoms, 147 k-points, 588-point k-mesh for the density and further k-points of its own for the field's response): 61 s on 16 vCPUs (Intel Xeon).", "pydefect, finite-size charge corrections, 17 runs: 1 to 4 s each on 4 vCPUs (AMD EPYC), summing to 46 s.", "Its runs, timed or not, include those on the perfect crystal, and the semilocal search for the defect's structures."]}}